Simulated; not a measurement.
{"formula": "SrTa2O6", "space_group": "C2/m", "property": "surface energy and band edges", "of": {"face": "(1 1 0)", "termination": "O, with O at 0.09 Å and Ta at 0.53 Å beneath it as cut"}, "method": {"name": "r²SCAN on a slab, with HSE06 for the band edges that are marked so", "program": "dft", "known_error": "In our tests on ten faces, ionisation energies were on average 0.4 eV off in HSE06 and 0.8 in r²SCAN, and up to 1.1 and 1.7 too low (MgO), and seven faces' affinities 0.3 and 0.4 eV off on average, and up to 0.9 and 1.2; the surface energy is untested."}, "notes": ["The band edges are the crystal's own, and leave out the face's states in the gap.", "The cut breaks 5.4 Sr–O (2.52 Å) and 5.4 Ta–O (2.01 Å) bonds per nm², for the two new faces together.", "The slab is bare and stoichiometric. A learned potential (PET-OMat) chose its cut and starting positions, from which r²SCAN relaxed it, with its middle held. A reconstruction may have been missed.", "The values leave out spin–orbit coupling.", "The remaining notes are on the crystal's structure and ground state.", "In a wide-gap oxide of Ti, V, Nb, Ta, Mo or W, the gap in r²SCAN is typically 0 to 15% below the measured edge of absorption, by our tests."], "values": {"surface_energy_J_per_m2": 0.89, "ionisation_energy_eV": 7.21, "electron_affinity_eV": 2.51, "ionisation_energy_hse06_eV": 7.98, "electron_affinity_hse06_eV": 2.17, "gap_at_face_eV": 4.55, "filled_surface_states_above_valence_top_eV": 0.15, "tensile_surface_stress_averaged_over_directions_N_per_m": 1.2, "outer_atoms_move_out_from_slab_middle_A": {"O": 0.1}}, "structure": {"cell": {"a": 9.982, "b": 3.864, "c": 7.558, "beta": 114.86}, "sites": [["Sr", "2a", 0, 0, 0], ["Ta", "4i", 0.1762, 0, 0.6171], ["O", "4i", 0.0129, 0, 0.6752], ["O", "4i", 0.3005, 0, 0.4363], ["O", "4i", 0.3258, 0, 0.8604]], "relaxed_in": "r²SCAN", "starting_structure": "a calculated one from the Alexandria database", "slab": {"atoms": 45, "thickness_A": 17.8, "surface_cell": {"a": 5.35, "b": 7.35, "gamma": 109.0}}}, "ground_state": {"method": "r²SCAN", "program": "dft", "energy_above_hull_meV_per_atom": 54, "magnetic_order": "none"}, "notes_on_the_results": {"notes": ["The remaining notes are on the crystal's structure and ground state.", "The crystal lies 54 meV per atom above another structure of this formula, a measured one (COD 1534928) in space group Pnma."]}, "run_times": {"this_property": ["The learned potential PET-OMat, first guess at the structure, which DFT may not use (9 atoms): 9 s on 4 vCPUs (Intel Xeon).", "The learned potential PET-OMat, screening and relaxations of candidate slabs, 3 runs (at most 128 atoms): from 55 s (1 face) to 7.5 min (13 faces) on 16 vCPUs (AMD EPYC), summing to 9.8 min.", "r²SCAN relaxation in a fixed cell, 6 runs (cell with vacuum): from 11 s (27 atoms, 10 k-points, 5 steps) to 34 s (81 atoms, 6 k-points, 9 steps) on 16 vCPUs (AMD EPYC), summing to 2.2 min.", "r²SCAN single point, 7 runs: from 8 s (9 atoms, 84 k-points) to 31 s (54 atoms, 4 k-points, cell with vacuum) on 4 vCPUs (AMD EPYC), summing to 1.9 min.", "r²SCAN single point, 5 runs (cell with vacuum): from 8 s (27 atoms, 12 k-points) to 20 s (81 atoms, 9 k-points) on 16 vCPUs (AMD EPYC), summing to 80 s.", "r²SCAN single point with band energies, 3 runs (cell with vacuum): from 24 s (45 atoms, 18 k-points, bands at 21 k-points) to 51 s (81 atoms, 9 k-points, bands at 17 k-points) on 16 vCPUs (AMD EPYC), summing to 1.9 min.", "r²SCAN single point with band energies, 2 runs (9 atoms, bands at 1 k-point): 6 s (36 k-points) and 6 s (81 k-points) on 4 vCPUs (AMD EPYC).", "HSE06 single point with band energies (9 atoms, 36 k-points, bands at 4 k-points): 9 s on 16 vCPUs (AMD EPYC).", "HSE06 single point, 3 runs (cell with vacuum): from 37 s (27 atoms, 6 k-points) to 73 s (54 atoms, 4 k-points) on 16 vCPUs (AMD EPYC), summing to 2.5 min.", "Together these used 4.9 vCPU-hours.", "These runs were for 3 cuts of its faces together."]}}